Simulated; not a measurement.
{"film": "amorphous In–Ga–Zn oxide (In:Ga:Zn = 10:1:1)", "defect": "one added H", "method": "Plane-wave PAW DFT in VASP 6.6.1, with the potentials In_d, Ga_d_GW, Zn, O and H, at 450 eV, in a periodic amorphous cell of about 72 metal atoms, made self-consistent at the one k-point (¼, ¼, ¼). Each run begins with a rough one in PBEsol, which in a charged cell gives a BRMIX warning, as it starts from neutral atoms. Every run is a single point at a structure that r²SCAN relaxed in our DFT code, in a cell that a learned potential had quenched. A defect's structure is a minimum from a search about one site. It needn't be the lowest there, nor its charge the stable one. The cell has one defect for about 100 O, and a uniform background cancels any charge. Its O are matched to the perfect film's by the least movement, which also names any vacant site, and a distance from the defect is from the nearest of that site and its H. r²SCAN and LAK are meta-GGAs, and HSE06 is a screened hybrid. A quadrupole coupling, as NMR sees it, is C_Q = eQV_zz/h, where V_zz is the largest principal value in size of the electric field gradient at the nucleus, with the atoms at rest and no spin. η is that tensor's asymmetry, from 0 to 1, and near 1 the sign of C_Q means little. Q is 2.85783 for ²H, −25.58 for ¹⁷O, 772 for ¹¹⁵In, 107 for ⁷¹Ga and 122 for ⁶⁷Zn, in mb (Pyykkö, Mol. Phys. 116, 1328, 2018), the last good to 8%. The cores are frozen, so their polarisation is left out. The atoms described are any H, any hydroxyl's O, the nearest metal to any H on metal and, where electrons are trapped, the nearby metal or pair of metals whose spheres gain most s electrons in r²SCAN. Beside an H, those must also match the metals that hold the electrons in our DFT code. If that leaves no O or no metal, the most changed one is added, which is that within 4 Å whose 1s level the defect moves most, up or down. In, Ga and Zn count as bonded to O within 2.65, 2.35 and 2.5 Å, and to H within 2.45, 2.2 and 2.25, and H to O within 1.3.", "film's_making": "The film is modelled by 7 cubic, periodic and stoichiometric cells of 177 atoms, with no surface and no hydrogen of their own. A learned potential cooled each from a melt, at 30 K/ps from 1,900 to 700 K, at no pressure. Most compositions were cooled more slowly, but those like this one then tend to crystallise. 1 more of this film's cells was dropped for beginning to crystallise. r²SCAN relaxed the cells to zero pressure, though a cube keeps a shear stress of about 1 GPa, and aged them: it put a vacancy (neutral, and +2) or a proton at each O, or a hydride beside each metal atom, relaxed, undid that and relaxed again, and kept any form that was over 0.04 eV lower with no O–O or metal–metal bond. A wider search can still find lower ones. A sputtered or ALD film isn't made so, and its structure may differ.", "known_errors": "Against PySCF's r²SCAN with all electrons in 11 small molecules, the gradients at In, Ga and Zn were on average 10 to 12% too small with the usual potentials, and 2 to 4% with semicore ones, which free the next s and p shells. With either they were about 4% too small at O, and 3% too large at H. In four cells of amorphous InGaZnO₄, semicore potentials raised In's by 10%, Ga's by 9% and Zn's by 4%. No value here is corrected for that. In five defects' cells with the usual potentials, a cutoff of 600 eV or four k-points moved an element's in r²SCAN by under 1% on average. No larger cell was tried, and no second code has repeated a film.", "lab_check": "Against seven measured couplings of Zn, Ga and O in crystalline oxides and hydroxides, r²SCAN's median miss was 20%, which misses our bar of 15%, LAK's 20% and HSE06's 18%. r²SCAN's were 20 to 26% too small at three Ga, 43% at the one Zn, and up to 17% too large at three O. With semicore potentials, which we tried afterwards, its median miss was 18%. We found none at In or H, or in a film.", "series": "Quadrupole couplings: added H atoms in amorphous In–Ga–Zn oxide (In:Ga:Zn = 10:1:1)", "cell": {"name": "cell 1, site 137", "atoms_with_no_defect": "In60 Ga6 Zn6 O105", "side_Å": 13.34, "film's_density_g/cm³": 6.57}, "charge": "+1", "hydrogen_is": "a hydroxyl", "atoms_within_4_Å_of_the_defect_or_described_below,_by_their_numbers_in_this_cell,_xyz_in_Å": "H 177: 0.00 0.00 0.00; O 106: -0.62 0.74 0.07; O 78: 0.23 -1.87 0.35; O 122: 2.17 0.64 0.23; In 55: -2.52 0.01 -0.36; In 29: 2.12 -1.53 -0.44; O 105: 0.67 0.07 2.58; Ga 61: 0.25 -1.69 2.15; In 5: -0.44 2.43 -1.21; In 36: 1.31 1.92 1.72; O 170: -1.79 -1.37 -1.85; O 161: 1.35 -1.60 -2.45; O 176: 0.16 1.39 -2.97; In 4: -0.36 -0.66 -3.30; In 21: -1.38 -3.07 -0.42; O 151: 0.00 3.34 0.76; O 172: -2.82 -1.84 0.68; O 81: -2.60 1.65 -1.75; O 87: -2.45 1.39 2.27; O 163: -1.21 -1.75 3.28; In 10: -1.13 0.53 3.71; O 108: 1.62 3.23 -1.55; Ga 63: 3.80 0.85 -0.57", "about_this_form": ["The film doesn't go back once this defect is undone, so its changes include a lasting rearrangement."], "nuclei": [{"nucleus": "²H of atom 177", "is": "a hydroxyl's H", "neighbours_(and_how_many_O_each_metal_has)": "nearest O at 0.970 and 1.91 Å; its O has In at 2.08 Å (5 O), In at 2.13 Å (6 O)", "C_Q_MHz": {"r²SCAN": 0.28, "LAK": 0.28, "HSE06": 0.281}, "η": {"r²SCAN": 0.01, "LAK": 0.01, "HSE06": 0.01}}, {"nucleus": "¹⁷O of atom 106", "is": "a hydroxyl's O", "neighbours_(and_how_many_O_each_metal_has)": "In at 2.08 Å (5 O), In at 2.13 Å (6 O); H at 0.970 Å", "from_the_defect_Å": 0.97, "in_the_perfect_film": "In at 2.06 Å (5 O), In at 2.08 Å (6 O), In at 2.13 Å (5 O)", "moved_from_there_Å": 0.45, "in_the_perfect_film_in_r²SCAN": {"C_Q_MHz": 4.36, "η": 0.35}, "C_Q_MHz": {"r²SCAN": -5.66, "LAK": -5.93, "HSE06": -5.69}, "η": {"r²SCAN": 0.8, "LAK": 0.71, "HSE06": 0.84}}, {"nucleus": "¹¹⁵In of atom 29", "is": "the most changed metal within 4 Å", "neighbours": "O at 2.06, 2.07, 2.13, 2.16 and 2.26 Å; nearest metal Ga at 2.92 Å", "from_the_defect_Å": 2.65, "in_the_perfect_film": "O at 2.06, 2.11, 2.13, 2.13 and 2.13 Å; nearest metal Ga at 2.95 Å", "moved_from_there_Å": 1.22, "in_the_perfect_film_in_r²SCAN": {"C_Q_MHz": 253, "η": 0.28}, "C_Q_MHz": {"r²SCAN": -287, "LAK": -285, "HSE06": -301}, "η": {"r²SCAN": 0.86, "LAK": 0.85, "HSE06": 0.85}}], "other_atoms_within_4_Å": {"columns": "the atom (and its neighbours), its distance from the defect in Å, C_Q in MHz in the perfect film in r²SCAN, the same here in r²SCAN, LAK and HSE06, and η here in r²SCAN", "rows": ["O 78 (In2Ga) 1.91 4.94 4.87 4.58 5.07 0.23", "O 122 (In2Ga) 2.28 4.66 4.95 4.54 5.25 0.23", "In 55 (5 O) 2.54 258 264 260 276 0.38", "O 105 (In3Ga) 2.67 -2.57 -2.02 -1.91 -2.09 0.79", "Ga 61 (4 O) 2.74 -18.5 -15.1 -15.1 -15.9 0.84", "In 5 (6 O) 2.75 -237 187 185 194 0.49", "In 36 (6 O) 2.89 153 131 130 138 0.92", "O 170 (In4) 2.91 1.83 1.62 1.45 1.74 0.77", "O 161 (In3) 3.22 5.17 4.44 4.19 4.65 0.59", "O 176 (In4) 3.28 1.70 -1.66 -1.61 1.82 1.00", "In 4 (5 O) 3.39 207 188 185 198 0.47", "In 21 (6 O) 3.39 -121 -123 -120 -131 0.58", "O 151 (In4) 3.42 1.05 1.51 1.44 1.59 0.53", "O 172 (In3Zn) 3.43 1.27 1.40 1.36 1.43 0.46", "O 81 (In3Zn) 3.54 -2.70 -2.26 -2.17 -2.28 0.29", "O 87 (In3) 3.62 -1.98 3.58 3.26 3.86 0.55", "O 163 (In2GaZn) 3.91 2.37 2.10 2.05 2.13 0.68", "In 10 (6 O) 3.91 99 141 141 147 0.83", "O 108 (In4) 3.93 2.15 1.64 1.53 1.71 0.86", "Ga 63 (4 O) 3.94 -14.2 -11.6 -11.6 -12.1 0.31"]}, "run_times": ["r²SCAN ground state, with core levels and field gradients, in VASP, 2 runs (177 to 178 atoms): 693 to 859 s each on 16 vCPUs (AMD EPYC, Intel Xeon).", "LAK ground state, with core levels and field gradients, in VASP (178 atoms): 1,092 s on 16 vCPUs (AMD EPYC).", "HSE06 ground state, with core levels and field gradients, in VASP (178 atoms): 2,637 s on 16 vCPUs (AMD EPYC)."]}